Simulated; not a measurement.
{"material": "amorphous SiO₂/largely crystalline HfO₂ with an oxide layer of 50% Dy and 50% Pa", "family": "dipole layers between amorphous silica and largely crystalline hafnia", "design": {"dopant": "Dy", "codopant": "Pa", "share": 50}, "added_cations_1e14_per_cm2": {"Dy": 3.63, "Pa": 3.63}, "method": "Learned potentials made this structure. NEP89 quenched the two films, and PET-MAD relaxed them, and then, with every mass set to 25 u, melted the middle of the stack at 5000 K, held it at 3200 K for 4.5 ps, cooled it to 1400 K in 9 ps and then to 100 K, and relaxed it. r²SCAN in our DFT code at 500 eV (PAW, Γ point, dipole correction) then relaxed it for up to 12 steps, towards 0.12 eV/Å. Atoms tagged 0 stayed where the potentials put them, and those tagged 2 moved as one body. The undoped stacks' and crystalline oxides' values were calculated beforehand in our DFT code, with the same PAW files. A threshold shift is the vacuum step of a blank, which is the same stack with a layer of HfO₂, less this stack's. The learned potential is poor for open 4f shells, so it melted Y in place of Dy, and only the DFT relaxation tells the two apart. There Dy is trivalent, with its 4f electrons held in the core, so their levels are left out of the gap.", "check_against_measurements": "This method missed its check: for six elements, differences between mean shifts were 0.32 V off, where 0.25 was allowed and predicting no change gives 0.44. That supports a large change's direction, and not its size. The other quantities are unchecked. Measured with Dy alone, in other stacks: about −0.25 V from a 1 nm cap, of which an unknown share reached the interface (Van Elshocht et al., Journal of Vacuum Science and Technology B 27, 209, 2009). No measured shift was compared for Pa.", "limits": "There is no silicon channel, gate metal or fixed charge, and the layer was put at the interface by hand. The potentials have no explicit long-range electrostatics. PET-MAD's energies favour large dipoles more than r²SCAN's do, so it probably exaggerates differences between layers. The slab's free faces can set its gap. The melt's height is fixed by an assumed volume for each oxide, which the added thickness mostly repeats.", "note": "This is one small glass. Its step scatters from glass to glass by 0.6 to 1.2 V, depending on the layer, so only the mean of many is a prediction. A state's shares are as our DFT code divides it among the atoms, and another division would give other shares.", "caution": "Some of these results are doubtful; see the notes after them.", "zero_of_the_shifts": "The blank only adds HfO₂ to HfO₂, which should shift nothing, yet its vacuum step lies 0.26 ± 0.05 V from that of the stack with no layer, for an unknown cause. So the zero of these shifts is unsure by about that much, and those from the blank were mostly more negative than the measured ones. This layer's mean shift is negative from the blank and positive from the stack with no layer, so the calculation doesn't show which way it moves a threshold.", "threshold_shift_of_all_cells_V": {"mean": -0.192, "standard_error": 0.068, "cells": 128, "mean_from_the_stack_with_no_layer": 0.073}, "r2SCAN": {"vacuum_step_hafnia_less_silica_eV": -2.013, "slab_gap_eV": 2.288, "highest_filled_state_shares": {"O": 0.96, "Si": 0.03, "Hf": 0.0, "Dy": 0.01, "Pa": 0.0}, "lowest_empty_state_shares": {"O": 0.13, "Si": 0.0, "Hf": 0.01, "Dy": 0.0, "Pa": 0.85}, "threshold_shift_V": 0.842, "largest_force_left_eV_per_angstrom": 0.213, "dopants": {"Dy": {"effective_coordination_number": 5.35, "oxygen_bond_angstrom": 2.237, "share_of_its_oxygens_on_Si": 0.45, "share_of_its_oxygens_on_Hf": 0.5}, "Pa": {"effective_coordination_number": 5.75, "oxygen_bond_angstrom": 2.196, "share_of_its_oxygens_on_Si": 0.36, "share_of_its_oxygens_on_Hf": 0.64}}, "Si_O_Si_bridges": 40, "oxygens_on_one_Si": 16, "O_O_bonds": 0}, "structure_from_the_learned_potentials": {"cell_angstrom": [10.5, 10.5, 29.0], "elements": "O O O O O Si Si O O O O O O O Si O O Si O O O Si Si Si Si O O Si O O O Si O Si O O O O O O O Si O O O Si O Si O O Si Si O O Si O Si O O Si Si O O O Si O Si O O Si O Si Hf Hf Hf Hf Hf O O O O Hf O O Hf O Hf Hf Hf O O O O Hf O Hf O O O O O O O O O O O O O O O Hf Hf O Hf O Hf O O O Hf O Hf O O O O Hf O Hf O Hf Hf Hf O O O O O O O O O Hf O O O O O Dy O Pa Pa Pa Dy O Dy O O Pa O O O O O Dy O O", "tags": "111011110011111000011110100010110000011011011000010000010010110001100001212121212122212122111222111222212211211212212212111122111111212212212211111111111111111111111111", "positions_angstrom": [[0.52, 0.063, 12.15], [2.524, 7.446, 10.181], [2.275, 4.224, 9.696], [6.349, 4.383, 5.529], [6.819, 9.178, 8.722], [10.287, 9.66, 13.265], [7.913, 2.657, 10.427], [5.314, 5.829, 11.336], [3.03, 7.819, 5.882], [0.044, 4.913, 8.26], [0.182, 0.407, 9.536], [8.224, 2.597, 12.017], [7.339, 3.448, 14.516], [6.885, 3.903, 10.174], [1.238, 0.461, 10.749], [4.617, 9.996, 6.05], [5.6, 1.878, 5.536], [1.66, 4.864, 8.316], [2.139, 3.711, 7.284], [7.974, 6.034, 11.373], [6.897, 9.469, 11.257], [3.328, 5.849, 15.082], [2.475, 8.736, 9.24], [7.954, 4.515, 5.794], [6.678, 5.548, 10.519], [3.749, 8.804, 8.23], [10.024, 2.492, 7.215], [2.183, 3.877, 5.663], [4.493, 2.641, 10.13], [4.959, 3.397, 7.609], [4.705, 8.872, 12.775], [2.499, 2.965, 15.204], [3.728, 3.622, 5.233], [8.817, 10.15, 5.93], [9.662, 0.844, 5.198], [1.021, 2.878, 5.068], [1.15, 9.013, 8.228], [2.943, 4.363, 14.538], [6.557, 6.47, 9.133], [2.187, 6.271, 7.721], [5.931, 0.997, 14.338], [2.838, 2.68, 9.884], [5.723, 0.973, 8.008], [9.084, 9.063, 9.816], [2.457, 9.964, 10.34], [6.803, 7.678, 8.08], [1.872, 5.429, 5.254], [10.202, 9.527, 8.712], [5.679, 7.827, 6.911], [1.863, 1.956, 10.939], [5.149, 3.364, 5.981], [10.038, 2.383, 5.587], [9.385, 9.998, 7.431], [8.171, 4.303, 7.409], [5.798, 0.552, 6.426], [3.075, 1.728, 8.529], [9.48, 3.697, 8.157], [8.848, 3.365, 5.047], [3.345, 2.728, 16.572], [4.233, 8.568, 6.716], [7.641, 9.913, 9.914], [9.243, 3.107, 9.622], [7.244, 10.468, 6.046], [8.555, 5.945, 5.277], [9.135, 7.288, 5.996], [2.808, 6.895, 13.941], [4.686, 2.11, 8.561], [8.223, 7.359, 7.355], [0.26, 7.228, 6.174], [1.817, 6.752, 6.209], [8.934, 8.699, 5.195], [8.569, 3.096, 13.496], [1.015, 1.153, 23.517], [5.245, 4.567, 19.901], [3.609, 2.903, 22.432], [0.024, 8.146, 19.813], [8.858, 6.403, 22.408], [3.846, 2.883, 20.301], [2.493, 4.652, 22.136], [6.285, 6.296, 19.785], [7.738, 4.654, 22.124], [2.704, 2.963, 18.539], [4.98, 2.907, 23.905], [7.422, 9.897, 23.942], [6.274, 1.151, 23.528], [6.371, 10.025, 19.571], [3.61, 6.405, 22.429], [7.309, 1.742, 15.632], [8.856, 9.903, 22.407], [2.166, 2.901, 23.953], [1.485, 4.57, 18.232], [3.995, 4.683, 18.384], [6.001, 1.213, 17.022], [6.275, 4.653, 23.525], [10.224, 2.903, 23.883], [1.019, 4.65, 23.518], [1.269, 1.183, 17.926], [1.123, 9.947, 19.969], [1.231, 2.809, 19.976], [5.019, 1.159, 21.946], [5.02, 8.153, 21.945], [7.423, 6.403, 23.939], [2.165, 6.403, 23.945], [6.621, 8.134, 17.802], [7.739, 8.152, 22.121], [10.267, 1.156, 21.927], [6.282, 2.9, 19.548], [9.248, 2.924, 20.314], [10.267, 8.157, 21.928], [7.643, 1.079, 9.956], [9.477, 4.922, 18.133], [6.276, 8.15, 23.523], [2.586, 9.777, 18.582], [7.423, 2.904, 23.941], [1.018, 8.154, 23.516], [3.828, 6.48, 20.289], [3.608, 9.906, 22.428], [4.979, 9.906, 23.9], [0.4, 10.038, 14.779], [2.164, 9.904, 23.949], [6.272, 7.294, 15.878], [1.156, 6.377, 19.988], [5.261, 1.223, 19.825], [3.879, 9.787, 20.292], [10.226, 6.404, 23.883], [4.979, 6.405, 23.905], [9.185, 1.788, 14.309], [5.217, 8.128, 19.751], [1.361, 8.117, 18.142], [2.589, 6.356, 18.536], [7.664, 5.86, 16.412], [0.048, 4.559, 19.829], [8.856, 2.904, 22.408], [10.438, 1.23, 19.858], [2.491, 1.155, 22.133], [10.267, 4.651, 21.931], [9.472, 4.459, 13.635], [2.494, 8.157, 22.135], [5.017, 4.658, 21.946], [9.043, 9.853, 20.26], [10.223, 9.909, 23.882], [7.738, 1.152, 22.13], [9.19, 6.434, 20.328], [7.997, 9.834, 18.329], [4.887, 6.026, 15.415], [0.204, 8.087, 13.201], [2.682, 9.801, 16.415], [8.864, 2.775, 16.67], [5.456, 9.134, 15.43], [7.996, 6.47, 18.519], [10.208, 6.489, 15.353], [6.509, 9.487, 13.304], [4.293, 0.527, 15.849], [9.525, 4.694, 16.01], [3.76, 7.117, 11.874], [3.814, 1.009, 18.416], [9.004, 6.634, 13.075], [0.895, 3.038, 15.607], [2.48, 6.332, 16.39], [10.336, 1.103, 16.243], [9.227, 8.277, 18.233], [7.257, 7.499, 14.149], [8.672, 9.742, 13.281], [9.28, 0.889, 18.273], [2.896, 1.586, 14.452], [1.36, 7.991, 15.326], [3.895, 8.126, 18.293], [8.339, 0.02, 16.224]]}, "structure_after_r2SCAN": {"cell_angstrom": [10.5, 10.5, 29.0], "elements": "O O O O O Si Si O O O O O O O Si O O Si O O O Si Si Si Si O O Si O O O Si O Si O O O O O O O Si O O O Si O Si O O Si Si O O Si O Si O O Si Si O O O Si O Si O O Si O Si Hf Hf Hf Hf Hf O O O O Hf O O Hf O Hf Hf Hf O O O O Hf O Hf O O O O O O O O O O O O O O O Hf Hf O Hf O Hf O O O Hf O Hf O O O O Hf O Hf O Hf Hf Hf O O O O O O O O O Hf O O O O O Dy O Pa Pa Pa Dy O Dy O O Pa O O O O O Dy O O", "tags": "111011110011111000011110100010110000011011011000010000010010110001100001212121212122212122111222111222212211211212212212111122111111212212212211111111111111111111111111", "positions_angstrom": [[0.646, -0.286, 12.133], [2.452, 7.395, 10.126], [2.24, 4.18, 9.711], [6.349, 4.383, 5.529], [6.762, 9.126, 8.808], [10.558, 9.033, 13.054], [7.911, 2.566, 10.276], [5.287, 5.573, 11.186], [3.03, 7.819, 5.882], [0.044, 4.913, 8.26], [0.186, 0.365, 9.599], [8.037, 2.338, 11.872], [7.441, 2.955, 14.502], [6.875, 3.785, 9.987], [1.294, 0.353, 10.765], [4.617, 9.996, 6.05], [5.6, 1.878, 5.536], [1.66, 4.864, 8.316], [2.139, 3.711, 7.284], [7.969, 5.845, 11.288], [7.033, 9.744, 11.336], [3.456, 5.118, 14.904], [2.475, 8.704, 9.216], [7.954, 4.515, 5.794], [6.675, 5.407, 10.395], [3.749, 8.804, 8.23], [10.024, 2.492, 7.215], [2.183, 3.877, 5.663], [4.46, 2.607, 10.13], [4.959, 3.397, 7.609], [4.941, 8.32, 12.534], [2.57, 2.264, 14.94], [3.728, 3.622, 5.233], [8.817, 10.15, 5.93], [9.662, 0.844, 5.198], [1.021, 2.878, 5.068], [1.15, 9.013, 8.228], [3.077, 3.653, 14.29], [6.564, 6.427, 9.09], [2.187, 6.271, 7.721], [6.011, 0.364, 14.24], [2.809, 2.625, 9.894], [5.723, 0.973, 8.008], [9.077, 9.014, 9.78], [2.538, 9.938, 10.296], [6.803, 7.678, 8.08], [1.872, 5.429, 5.254], [10.202, 9.527, 8.712], [5.679, 7.827, 6.911], [1.87, 1.872, 10.986], [5.149, 3.364, 5.981], [10.038, 2.383, 5.587], [9.385, 9.998, 7.431], [8.171, 4.303, 7.409], [5.798, 0.552, 6.426], [3.045, 1.716, 8.514], [9.48, 3.697, 8.157], [8.848, 3.365, 5.047], [3.389, 2.003, 16.33], [4.233, 8.568, 6.716], [7.676, 9.921, 9.871], [9.293, 3.122, 9.642], [7.244, 10.468, 6.046], [8.555, 5.945, 5.277], [9.135, 7.288, 5.996], [2.991, 6.255, 13.838], [4.662, 2.104, 8.551], [8.223, 7.359, 7.355], [0.26, 7.228, 6.174], [1.817, 6.752, 6.209], [8.934, 8.699, 5.195], [8.549, 2.584, 13.344], [1.145, 0.358, 23.276], [5.35, 3.785, 19.666], [3.74, 2.108, 22.191], [0.145, 7.365, 19.572], [8.988, 5.608, 22.168], [3.963, 2.077, 20.053], [2.623, 3.857, 21.896], [6.388, 5.512, 19.546], [7.868, 3.859, 21.883], [2.78, 2.172, 18.321], [5.11, 2.112, 23.664], [7.552, 9.102, 23.701], [6.404, 0.356, 23.287], [6.486, 9.283, 19.339], [3.74, 5.61, 22.188], [7.356, 1.18, 15.517], [8.986, 9.108, 22.167], [2.297, 2.106, 23.712], [1.582, 3.779, 18.033], [4.092, 3.889, 18.154], [6.018, 0.685, 16.864], [6.405, 3.858, 23.284], [10.355, 2.108, 23.643], [1.149, 3.855, 23.278], [1.348, 0.508, 17.697], [1.235, 9.169, 19.711], [1.352, 2.041, 19.794], [5.15, 0.364, 21.706], [5.15, 7.358, 21.704], [7.554, 5.608, 23.699], [2.295, 5.608, 23.705], [6.726, 7.405, 17.618], [7.869, 7.357, 21.88], [10.397, 0.361, 21.686], [6.41, 2.132, 19.356], [9.361, 2.145, 20.044], [10.398, 7.362, 21.688], [7.729, 1.048, 9.669], [9.616, 4.235, 17.84], [6.406, 7.355, 23.283], [2.707, 8.968, 18.352], [7.553, 2.109, 23.701], [1.149, 7.359, 23.276], [3.947, 5.685, 20.054], [3.738, 9.111, 22.187], [5.109, 9.111, 23.659], [0.422, 9.378, 14.653], [2.294, 9.109, 23.708], [6.329, 6.647, 15.694], [1.275, 5.608, 19.761], [5.367, 0.468, 19.573], [3.998, 8.999, 20.041], [10.356, 5.609, 23.642], [5.109, 5.61, 23.664], [9.102, 1.172, 14.015], [5.328, 7.347, 19.522], [1.471, 7.328, 17.897], [2.703, 5.55, 18.32], [7.801, 5.244, 16.166], [0.141, 3.793, 19.585], [8.986, 2.109, 22.168], [10.569, 0.469, 19.616], [2.622, 0.36, 21.893], [10.397, 3.856, 21.69], [9.512, 3.922, 13.467], [2.624, 7.362, 21.895], [5.148, 3.863, 21.705], [9.153, 9.078, 20.012], [10.353, 9.114, 23.641], [7.868, 0.357, 21.89], [9.314, 5.635, 20.085], [8.113, 9.073, 18.124], [4.999, 5.285, 15.315], [0.734, 7.55, 12.961], [2.791, 9.06, 16.205], [9.046, 2.088, 16.463], [5.514, 8.504, 15.277], [8.095, 5.721, 18.301], [10.273, 5.948, 15.089], [6.694, 8.936, 13.191], [4.354, -0.115, 15.695], [9.614, 4.111, 15.734], [3.668, 6.745, 11.741], [3.903, 0.207, 18.136], [9.2, 6.302, 12.913], [0.96, 2.36, 15.305], [2.536, 5.525, 16.187], [10.384, 0.475, 16.023], [9.332, 7.51, 18.004], [7.336, 6.949, 14.021], [8.977, 8.676, 12.925], [9.414, 0.106, 18.015], [2.983, 0.865, 14.234], [1.522, 7.328, 15.197], [4.011, 7.315, 18.056], [8.345, -0.599, 15.972]]}, "notes_on_the_results": {"known_limit": "Where our DFT code holds a lanthanide's 4f shell in the core, it uses pslibrary's PAW files with an added f projector. That projector was set by agreement with VASP, so a repeat in VASP isn't wholly independent. "}, "run_times": ["melt and quench of 2 cells with the learned potential PET-MAD, 64 runs (168 atoms): 2,068 to 5,717 s each on 4 vCPUs (AMD EPYC, Intel Xeon).", "r²SCAN relaxation in our DFT code, 128 runs (168 atoms): 324 to 1,745 s each on 16 vCPUs (AMD EPYC, Intel Xeon).", "HSE06 single point in our DFT code, 4 runs (168 atoms): 558 to 1,203 s each on 16 vCPUs (AMD EPYC, Intel Xeon)."]}